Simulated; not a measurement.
{"step": "IrCp(CO)2* + H* → Ir(CO)2* + CpH*", "abbreviations": {"CpH": "cyclopentadiene, C5H6", "Cp": "cyclopentadienyl, C5H5"}, "face": "Ir(100)", "about": "Part of a network of reactions for the thermal atomic layer deposition of Ir on itself. The slab was cut from the crystal at rev-vdW-DF2's lattice (a = 3.859 Å), and is 7.7 Å thick, with its lowest 60% of atoms held. In rev-vdW-DF2 its surface energy is 22% above that of the lowest face that was tried, (111). In rev-vdW-DF2's tests of this slab with Cl, CO and an adatom, a finer k-mesh than the energies' moved an energy of adsorption by up to 0.009 eV (0.5%), a wider cell (where the site was the same) by 0.02 eV (0.9%), and more held layers by 0.06 eV (3.3%), where the percentages are of those energies' mean size. This face is as it was cut. A real clean Ir(100) takes on a denser, nearly hexagonal top layer, which many adsorbates undo, and which wasn't calculated.", "method": "Plane-wave PAW DFT in our DFT code. rev-vdW-DF2 made the structures and vibrations, from starts that learned potentials proposed, and r²SCAN+rVV10, optB88-vdW and RPBE are single points on those structures. optB88-vdW is close kin to rev-vdW-DF2, so their agreement shows little, and RPBE has no dispersion, so it binds large fragments too weakly. A star marks what is adsorbed. Each fragment is alone in its cell on a clean face, where a film that grows is crowded and rough. Energies are electronic, with no zero-point energy unless they say so. The slab is Ir125, with its lowest 75 atoms held, in a cell of 1.86 nm² by 25 Å, with a dipole correction. Its k-mesh is 2×2 shifted for structures and 3×3 shifted for energies, which are extrapolated from a Gaussian smearing of 0.2 eV. Each energy had a search for lower electronic states. rev-vdW-DF2's also tested for a magnet, and the other methods have spin only where it found one. Wavenumbers are with the slab held still, so by the reduced mass the stretch of a bond to one of its atoms is too low, by up to about half where that atom is much the lighter. Reactants and products are each at their lowest found, and apart, from runs that aren't among those timed here. For a metal complex that any cycle doses, a whole silane, H2, O2, O3 and N2O, that is only among the forms in which it lands from the gas. Atoms count as bonded within 1.22 times the sum of their covalent radii plus 0.1 Å, and hollows of different stacking aren't told apart.", "search": "The learned potential PET-MAD began 32 scans, and refined the lowest, which it also tried at 24 other places. Another learned potential climbed from 32 copies of the lowest tops. DFT tried 1 of the lowest paths, and a lower one may exist. Moves between sites and conformers are taken to be faster than the step. One calculator jumped between all these structures, which is the likely cause of any warning on its trajectory's energy.", "known_errors": ["Against 15 barriers of small molecules on Ru, Rh, Ir and NiAl, derived from measurements (three are those of functionals that match molecular beams, one of them RPBE), the mean absolute error was 0.41 eV (46% of the mean size) in rev-vdW-DF2, 0.50 (55%) in r²SCAN+rVV10, 0.35 (39%) in optB88-vdW and 0.16 (18%) in RPBE. On average rev-vdW-DF2 put the 7 from the gas 0.56 eV (77%) too low, the 5 splittings on the surface 0.29 eV (31%) too low and the 3 recombinations 0.28 eV (22%) too high. In rev-vdW-DF2, 29 differences between them of over 0.2 eV (0.87 on average) were 58% off, and 86% had the right sign. So rev-vdW-DF2 missed our pass mark (0.2 eV and 25%, with differences under 50% off and 85% right in sign). RPBE met it. Trends between faces are barely tested. No measured case had a halogen, a precursor or a large ligand, or was on Mo or a silicide.", "In all 26 whole reactions that were checked against tabulated enthalpies (of metal halides, carbonyls and RuO₄), all four methods put the way from the gaseous precursor to the film too far uphill, by a mean 1.6 to 1.9 eV a molecule (47% to 57% of the mean size). Their spread doesn't show this error, and how it's shared among the steps is unknown.", "A random 162 steps were searched again on PET-MAD alone, about three times as hard and from another seed. In rev-vdW-DF2 its top was over 0.1 eV lower (about 14% of a typical barrier) in 24, and that much higher in 11. Only 10 of the lower ones were converged saddles that lead to the products, and those were at most 0.5 eV lower.", "As a test of the program alone, VASP made r²SCAN+rVV10 single points on the same structures for 1099 steps of smaller fragments without spin. Its barriers differed from our DFT code's by a mean 0.004 eV (0.6% of their mean size), and by at most 0.03."], "outcome": "On the lowest proposed path DFT couldn't converge this step's saddle, so the barrier is only an estimate, which may be too high or too low. The top is no stationary point: DFT relaxed it with its reacting coordinates held where PET-MAD's path was highest, and with springs on any other bond within the adsorbate that was about to part. ", "reaction_energy_eV": {"rev-vdW-DF2": 0.07, "r²SCAN+rVV10": 0.18, "optB88-vdW": -0.05, "RPBE": -0.26, "range": "0.44 eV, 314% of their mean size (0.23 eV without RPBE)", "signs": "differ"}, "in_rev-vdW-DF2": {"apart": {"IrCp(CO)2*": "Ir to 4 Ir; C to 1 Ir (×5)", "H*": "H to 2 Ir", "Ir(CO)2*": "Ir to 4 Ir", "CpH*": "C to 1 Ir (×4)"}, "at_the_top": {"bonds_to_the_slab_Å": {"Ir1–Ir(s)": [2.63, 2.67, 2.78, 2.81], "C2–Ir(s)": [2.21], "C4–Ir(s)": [2.11], "C6–Ir(s)": [2.11], "C8–Ir(s)": [2.23], "C12–Ir(s)": [2.02]}, "own_bonds_Å": {"C2–C4": 1.51, "C4–C6": 1.51, "C6–C8": 1.5, "Ir1–C10": 2.21, "C2–C10": 1.53, "C8–C10": 1.51, "Ir1–C12": 2.05, "C12–O13": 1.18, "Ir1–C14": 1.87, "C14–O15": 1.16, "Ir1–H16": 1.66}, "bader_charge_e": -0.17, "bader_charges_e": {"Ir1": 0.37, "C2": -0.08, "C4": -0.11, "C6": -0.11, "C8": -0.08, "C10": -0.09, "C12": 0.83, "O13": -1.08, "C14": 0.96, "O15": -1.09}, "work_function_eV": {"clean": 5.81, "with_it": 5.28}, "d_band_centre_of_the_bonded_atoms_when_clean_eV": -2.03, "largest_move_of_a_slab_atom_Å": 0.21}}, "notes": ["Whatever has over nine atoms other than H is in a wider cell than the rest. Each energy is taken against its own cell's clean slab."], "doubts": ["Some of these results are doubtful; see the notes after them."], "notes_on_the_results": {"doubts": ["IrCp(CO)2* has a ring that lies on the slab, and holds its Ir by only one carbon, so it's well on the way to splitting."]}, "run_times": ["a search for a fragment's poses with the learned potential PET-MAD (140 atoms): 2,333 s on 16 vCPUs (AMD EPYC).", "a search for a step's saddles with the learned potential PET-MAD (141 atoms): 3,945 s on 16 vCPUs (AMD EPYC).", "rev-vdW-DF2 search for a saddle and its ends in our DFT code, with the learned potential PET-MAD choosing the steps (141 atoms): 6,810 s on 16 vCPUs (AMD EPYC).", "rev-vdW-DF2 relaxation of a slab in our DFT code (125 atoms): 186 s on 16 vCPUs (Intel Xeon).", "a run of our DFT code that needed more memory, 2 runs (125 to 141 atoms): 450 to 570 s each on 16 vCPUs (AMD EPYC, Intel Xeon).", "rev-vdW-DF2 single point on a slab in our DFT code, with a search for lower electronic states, 2 runs (125 to 141 atoms): 454 to 863 s each on 32 vCPUs (AMD EPYC, Intel Xeon).", "r²SCAN+rVV10 single point on a slab in our DFT code, with a search for lower electronic states, 2 runs (125 to 141 atoms): 405 to 551 s each on 16 vCPUs (AMD EPYC, Intel Xeon).", "optB88-vdW single point on a slab in our DFT code, with a search for lower electronic states, 2 runs (125 to 141 atoms): 155 to 202 s each on 16 vCPUs (AMD EPYC).", "RPBE single point on a slab in our DFT code, with a search for lower electronic states, 2 runs (125 to 141 atoms): 139 to 231 s each on 16 vCPUs (AMD EPYC, Intel Xeon).", "rev-vdW-DF2 single point on a slab in our DFT code, with a search for lower electronic states (125 atoms): 291 s on 16 vCPUs (Intel Xeon).", "searches for saddles and their ends with a learned potential, and not DFT (141 atoms): 13 s on one shared H100.", "rev-vdW-DF2 force constants of an adsorbate by finite differences in our DFT code, 3 runs (141 atoms): 1,534 to 2,715 s each on 16 vCPUs (AMD EPYC, Intel Xeon)."]}